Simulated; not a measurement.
{"formula": "C14H20N4S", "space_group": "P2_1", "property": "effective masses", "method": {"name": "r²SCAN+rVV10 without spin–orbit coupling or phonons, as the bare bands' conductivity masses, averaged over each edge's carriers at 300 K", "program": "The DFT code and BoltzTraP2 26.3.1"}, "notes": ["A carrier's mass is the harmonic mean over directions.", "The distance to the next band is the least at one k-point, among the states within 0.1 eV of the edge.", "Values are capped at 50 mₑ. A heavier mass is only rough, and the interpolation's noise can make it far too light.", "Coordinates of k are in the reciprocal axes of the conventional cell.", "The remaining notes are on the crystal's structure and ground state.", "In a crystal of molecules, the gap in r²SCAN+rVV10 was typically 35 to 45% narrower than by G₀W₀ in our tests."], "caution": "Some of these results are doubtful; see the notes after them.", "structure": {"cell": {"a": 8.355, "b": 4.691, "c": 17.418, "beta": 92.07}, "sites": [["C", "2a", 0.0096, -0.0186, 0.3475], ["C", "2a", 0.0683, 0.0995, 0.425], ["C", "2a", 0.081, 0.2748, 0.236], ["C", "2a", 0.1465, 0.6509, 0.9752], ["C", "2a", 0.2387, 0, 0.4453], ["C", "2a", 0.24, 0.2254, 0.8105], ["C", "2a", 0.2583, 0.4359, 0.8718], ["C", "2a", 0.2795, 0.8271, 0.988], ["C", "2a", 0.2811, 0.9677, 0.3027], ["C", "2a", 0.3, 0.1159, 0.5225], ["C", "2a", 0.3472, 0.0803, 0.3798], ["C", "2a", 0.3647, 0.1757, 0.7536], ["C", "2a", 0.3969, 0.6006, 0.8804], ["C", "2a", 0.4066, 0.7995, 0.9395], ["H", "2a", 0.0135, 0.5363, 0.5305], ["H", "2a", 0.008, 0.7476, 0.349], ["H", "2a", 0.0198, 0.1285, 0.8476], ["H", "2a", 0.0457, 0.6651, 0.0127], ["H", "2a", 0.0665, 0.3331, 0.4219], ["H", "2a", 0.1102, 0.5558, 0.6681], ["H", "2a", 0.2239, 0.0489, 0.569], ["H", "2a", 0.2364, 0.7656, 0.4487], ["H", "2a", 0.2802, 0.7341, 0.3025], ["H", "2a", 0.2806, 0.978, 0.0352], ["H", "2a", 0.3018, 0.3493, 0.5219], ["H", "2a", 0.3284, 0.0047, 0.7146], ["H", "2a", 0.3519, 0.0386, 0.2552], ["H", "2a", 0.3573, 0.3135, 0.3767], ["H", "2a", 0.3832, 0.3703, 0.7204], ["H", "2a", 0.422, 0.0425, 0.5363], ["H", "2a", 0.4681, -0.0037, 0.391], ["H", "2a", 0.4797, 0.1208, 0.782], ["H", "2a", 0.4965, 0.5759, 0.8429], ["H", "2a", 0.5133, 0.9296, 0.9471], ["N", "2a", 0.068, 0.8829, 0.7559], ["N", "2a", 0.1062, 0.082, 0.8076], ["N", "2a", 0.1184, 0.0663, 0.288], ["N", "2a", 0.1354, 0.4604, 0.919], ["S", "2a", 0.21, 0.3847, 0.1683]], "relaxed_in": "r²SCAN+rVV10", "starting_structure": "a measured one from the Crystallography Open Database"}, "values": {"electron_mass_mₑ": 9.6, "electron_masses_by_direction_mₑ": {"along b": 3.9, "along a": 19, "normal to the ab plane": "over 50"}, "electron_density_of_states_mass_mₑ": 9.6, "effective_density_of_conduction_states_at_300_K_per_cm3": 7.5e+20, "conduction_bottom_at": "near k = (0.33, 0, 0)", "distance_to_the_next_conduction_band_eV": 0.0, "hole_mass_mₑ": 11, "hole_masses_by_direction_mₑ": {"along a": 6.2, "along b": 9.9, "normal to the ab plane": "over 50"}, "hole_density_of_states_mass_mₑ": 12, "effective_density_of_valence_states_at_300_K_per_cm3": 1.1e+21, "valence_top_at": "near k = (0.33, 0, 0)", "distance_to_the_next_valence_band_eV": 0.0}, "ground_state": {"method": "r²SCAN+rVV10", "program": "dft", "energy_above_hull_meV_per_atom": 169, "magnetic_order": "none"}, "notes_on_the_results": {"notes": ["Electrons, whose edge lies at a point near k = (0.33, 0, 0): 3.94 mₑ along b, 18.7 along a and 230 normal to the ab plane, with a harmonic mean of 9.63. Their density-of-states mass, with all bands and valleys, is 9.59 mₑ. At the edge's own wavevector, the next band lies 0.01 eV higher. Among the states within 0.1 eV of the edge, that vertical distance falls to zero.", "Holes, whose edge lies at a point near k = (0.33, 0, 0): 6.16 mₑ along a, 9.94 along b and 1800 normal to the ab plane, with a harmonic mean of 11.4. Their density-of-states mass, with all bands and valleys, is 12.4 mₑ. At the edge's own wavevector, the next band lies 0.07 eV lower. Among the states within 0.1 eV of the edge, that vertical distance falls to zero.", "HSE06 puts the conduction bottom at zone-boundary point k = (0.5, 0, 0), so the electrons' masses may differ from these.", "HSE06 puts the valence top near k = (0.5, 0.38, −0.22), so the holes' masses may differ from these."], "on_the_method": {"known_error": "We have no test on crystals of molecules or on bands as narrow as its electrons' and holes', whose masses depend strongly on the functional, and whose real carriers often hop as small polarons."}}, "run_times": {"this_property": ["r²SCAN+rVV10 single point with band energies, 6 runs (78 atoms, 18 k-points): from 9 s (bands at 1 k-point) to 6.8 min (bands at 320 k-points) on 16 vCPUs, summing to 11 min.", "BoltzTraP2, band interpolation and Boltzmann transport (78 atoms, 8 bands, 231 irreducible k-points): 3 s on 4 vCPUs (Intel Xeon).", "Together these used 2.9 vCPU-hours."]}}